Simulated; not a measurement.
{"formula": "Rb3K4NaBr8", "space_group": "R-3m", "property": "electric field gradients and quadrupole couplings", "method": {"name": "r²SCAN+rVV10", "program": "dft", "known_error": "In our tests on 74 crystals, 83 quadrupole couplings of various elements lay typically 10% from the measured ones, and within 25% four times in five, though small ones can be far off."}, "notes": ["The gradients are for atoms at rest. Vzz is the tensor's principal value of largest size. A coupling is the size of eQVzz/h, for the isotope's tabulated quadrupole moment Q (Stone, IAEA, INDC(NDS)-0833, 2021). A site's number counts its element's sites in the structure's order.", "The remaining notes are on the crystal's structure and ground state.", "The gap of a halide in r²SCAN+rVV10 is typically 25 to 35% too narrow, by our tests."], "values": {"sites": {"Rb": {"Vzz_1e21_V_per_m2": 1.19, "asymmetry": 0.5, "isotope": "87Rb", "quadrupole_coupling_size_MHz": 3.83, "highest_NQR_line_MHz": 2.0}, "K1": {"Vzz_1e21_V_per_m2": 0.29, "asymmetry": 0.0, "isotope": "39K", "quadrupole_coupling_size_MHz": 0.418, "highest_NQR_line_MHz": 0.209}, "K2": {"Vzz_1e21_V_per_m2": -0.46, "asymmetry": 0.55, "isotope": "39K", "quadrupole_coupling_size_MHz": 0.671, "highest_NQR_line_MHz": 0.352}, "Na": {"Vzz_1e21_V_per_m2": -0.091, "asymmetry": 0.0, "isotope": "23Na", "quadrupole_coupling_size_MHz": 0.229, "highest_NQR_line_MHz": 0.114}, "Br1": {"Vzz_1e21_V_per_m2": -0.23, "asymmetry": 0.0, "Vzz_axis": "along c", "isotope": "79Br", "quadrupole_coupling_size_MHz": 1.7, "highest_NQR_line_MHz": 0.849}, "Br2": {"Vzz_1e21_V_per_m2": 4.29, "asymmetry": 0.05, "Vzz_axis": "along its bonds to K and Na", "isotope": "79Br", "quadrupole_coupling_size_MHz": 32.0, "highest_NQR_line_MHz": 16.0}}}, "structure": {"cell": {"a": 9.332, "c": 22.836}, "sites": [["Rb", "9d", 0.5, 0, 0.5], ["K", "3a", 0, 0, 0], ["K", "9e", 0.5, 0, 0], ["Na", "3b", 0, 0, 0.5], ["Br", "6c", 0, 0, 0.2546], ["Br", "18h", 0.158, 0.842, 0.5832]], "relaxed_in": "r²SCAN+rVV10", "starting_structure": "a calculated one from the Alexandria database"}, "ground_state": {"method": "r²SCAN+rVV10", "program": "dft", "energy_above_hull_meV_per_atom": 21, "magnetic_order": "none"}, "notes_on_the_results": {"notes": ["By Löwdin's projections, Br1's p orbital along the axis of Vzz holds 1.93 electrons, and the two across it 1.93 each on average; Br2's p orbital along the axis of Vzz holds 1.92 electrons, and the two across it 1.93 each on average. These counts move charge from anions to cations, so they compare only between sites with like neighbours, and to about 0.03 electron. In our tests an imbalance of under 0.2 electron followed the gradient poorly."]}, "run_times": {"this_property": ["r²SCAN+rVV10 single point with electric field gradients (16 atoms, 4×4×4 k-mesh): 25 s on 4 vCPUs (Intel Xeon).", "r²SCAN+rVV10 single point (16 atoms, 4×4×4 k-mesh): 25 s on 4 vCPUs (Intel Xeon).", "Together these used 3.3 vCPU-minutes."]}}